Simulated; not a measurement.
{"formula": "KTiCl3", "space_group": "P1", "property": "surface energy and band edges", "of": {"face": "(0 1 0)", "terminations": ["half a plane of Cl, with half a plane of Cl at 0.34 Å, Cl at 1.64 Å, K2Ti2 at 1.92 Å and Cl at 2.29 Å beneath it as cut", "half a plane of Cl, with half a plane of Cl at 0.27 Å and Cl at 1.62 Å beneath it as cut"]}, "method": {"name": "r²SCAN+U+rVV10 (U = 1.4 eV on Ti) on a slab", "program": "dft"}, "notes": ["The cut isn't flat, but goes round some atoms.", "The cut breaks 15.9 K–Cl (3.17 to 3.95 Å) bonds per nm², for the two new faces together.", "The slab's two sides differ, so its energy and stress are their means, and any pair of numbers is in the order of the terminations.", "The slab is bare and stoichiometric. A learned potential (PET-OMat) chose its cut and starting positions, from which r²SCAN+U+rVV10 relaxed it, with its middle held.", "The remaining notes are on the crystal's structure and ground state.", "In our tests on five chlorides and bromides, the gap in r²SCAN with a U was up to 1.5 eV too narrow.", "r²SCAN+U+rVV10 can choose the wrong magnetic order, or give one to a crystal that really has none.", "With a U, an order of the d orbitals can distort a crystal far more than it really does."], "caution": "Some of these results are doubtful; see the notes after them.", "values": {"mean_surface_energy_J_per_m2": null, "ionisation_energy_eV": null, "electron_affinity_eV": null}, "structure": {"cell": {"a": 6.321, "b": 11.806, "c": 11.939, "alpha": 60.59, "beta": 89.99, "gamma": 89.98}, "sites": [["K", "1a", 0, 0, 0], ["K", "1a", 0.0004, 0.3388, 0.3195], ["K", "1a", 0.0103, 0.6608, 0.6597], ["K", "1a", 0.4973, 0.3238, 0.6746], ["K", "1a", 0.4965, 0.6643, 0.9899], ["K", "1a", 0.5065, 0.0061, 0.3323], ["Ti", "1a", 0.1582, 0.3316, 0.9967], ["Ti", "1a", 0.3642, 0.9998, 0.6623], ["Ti", "1a", 0.3716, 0.6654, 0.3292], ["Ti", "1a", 0.6447, 0.3322, 0.9959], ["Ti", "1a", 0.8502, 0.9989, 0.6634], ["Ti", "1a", 0.8572, 0.6645, 0.3303], ["Cl", "1a", 0.1079, 0.0328, 0.484], ["Cl", "1a", 0.1077, 0.1441, 0.7], ["Cl", "1a", 0.1091, 0.8176, 0.8087], ["Cl", "1a", 0.1146, 0.6912, 0.1525], ["Cl", "1a", 0.1153, 0.8169, 0.3577], ["Cl", "1a", 0.1165, 0.4848, 0.4802], ["Cl", "1a", 0.3999, 0.506, 0.833], ["Cl", "1a", 0.4005, 0.1677, 0.9835], ["Cl", "1a", 0.4008, 0.3239, 0.1692], ["Cl", "1a", 0.6071, 0.9754, 0.8428], ["Cl", "1a", 0.608, 0.8439, 0.6343], ["Cl", "1a", 0.609, 0.1814, 0.5091], ["Cl", "1a", 0.6152, 0.5207, 0.2862], ["Cl", "1a", 0.6146, 0.6279, 0.5135], ["Cl", "1a", 0.6158, 0.8503, 0.1843], ["Cl", "1a", 0.8998, 0.1598, 0.1578], ["Cl", "1a", 0.9002, 0.4937, 0.0071], ["Cl", "1a", 0.9007, 0.3407, 0.8264]], "relaxed_in": "r²SCAN+U+rVV10 (U = 1.4 eV on Ti)", "starting_structure": "a calculated one from the Materials Project", "slab": {"atoms": 120, "thickness_A": 20.6, "surface_cell": {"a": 12.64, "b": 13.51, "gamma": 62.1}}}, "ground_state": {"method": "r²SCAN+U+rVV10", "program": "dft", "energy_above_hull_meV_per_atom": 10, "magnetic_order": "antiferromagnetic", "kind_of_order_is_decided_in_this_method": false}, "notes_on_the_results": {"notes": ["More than 3.5 Å below the face, neighbouring atoms move 1.2 Å against each other as the slab relaxes, so it may no longer be a piece of this crystal. So its figures are unreliable, and none is given as a value.", "In the slab, the orbitals that have a U started from the crystal's own filling. The free atoms were slightly shaken. Some or all of the outer Ti ions ended in another filling than the crystal's. The outer ions' other fillings weren't searched, and one may lie lower.", "The remaining notes are on the crystal's structure and ground state.", "The crystal's relaxation began in space group P6_3 with 30 atoms in the primitive cell, and didn't keep that symmetry.", "Started from a learned potential's guess instead, DFT relaxes the crystal into another form, with space group P1 and 25.73 Å³ per atom, which is 6 meV per atom lower.", "The crystal lies 10 meV per atom above another structure of this formula, one from our own calculations in space group Pnma."], "on_the_method": {"known_error": "None applies, since it gives no value."}}, "run_times": {"this_property": ["The learned potential PET-OMat, first guess at the structure, which DFT may not use (60 atoms): 15 s on 4 vCPUs (AMD EPYC).", "The learned potential PET-OMat, screening and relaxations of candidate slabs, 6 runs: from 11 s (at most 96 atoms) to 8.7 min (at most 200 atoms, 12 faces) on 16 vCPUs (Intel Xeon), summing to 15 min.", "r²SCAN+U+rVV10 single point, 15 runs (spin-polarised): from 63 s (60 atoms, 10 k-points) to 19 min (180 atoms, 4 k-points, cell with vacuum) on 16 vCPUs (AMD EPYC), summing to 83 min.", "r²SCAN+U+rVV10 single point, 3 runs (spin-polarised): from 6.6 min (60 atoms, 165 k-points) to 3.6 h (180 atoms, 15 k-points, cell with vacuum) on 32 vCPUs, summing to 4.0 h.", "r²SCAN+U+rVV10 relaxation in a fixed cell, 4 runs (spin-polarised): from 2.4 min (60 atoms, 10 k-points, 5 steps) to 10 min (120 atoms, 2 k-points, cell with vacuum, 5 steps) on 16 vCPUs, summing to 20 min.", "r²SCAN+U+rVV10 relaxation in a fixed cell, 5 runs (spin-polarised, cell with vacuum): from 6.5 min (180 atoms, 2 k-points, 5 steps) to 21 min (120 atoms, 4 k-points, 10 steps) on 32 vCPUs, summing to 74 min.", "r²SCAN+U+rVV10 single point with band energies, 2 runs (spin-polarised): 54 s (60 atoms, 8 k-points, bands at 1 k-point) and 13 min (180 atoms, 2 k-points, bands at 10 k-points, cell with vacuum) on 16 vCPUs (AMD EPYC).", "HSE06 single point with band energies (60 atoms, 4 k-points, bands at 2 k-points, spin-polarised): 4.1 min on 32 vCPUs (AMD EPYC).", "HSE06 single point, with its SCF unconverged, 2 runs (120 atoms, 1 k-point, spin-polarised, cell with vacuum): 8.9 to 18 min each on 32 vCPUs.", "Together these used 220 vCPU-hours.", "These runs were for 6 cuts of its faces together."]}}